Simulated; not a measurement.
{"formula": "TiSn4O10", "space_group": "P-1", "property": "Seebeck coefficient against doping and temperature", "of": {"carriers": "holes"}, "method": {"name": "Boltzmann equation at a constant relaxation time, on r²SCAN's bands with spin–orbit coupling", "program": "The DFT code and BoltzTraP2 26.3.1", "known_error": "In our only tests with gaps over 1 eV in r²SCAN, on three oxides and TiCoSb, whose gaps reach 2.2 eV, it fell short of all 14 measured coefficients, typically by a third. Our checks add no k-points between the lines that a note describes, so a value can occasionally be off by several times what they show, above all where many bands cross near an edge, as in a supercell."}, "notes": ["Each mass is that of one parabolic band with as many holes and the same conductivity or Seebeck coefficient.", "The values without an axis are for grains of all orientations side by side. In so low a symmetry the axes are the conductivity's principal ones, which are found anew at each doping and temperature.", "While one sign of carrier conducts, the coefficient depends on how the relaxation time changes with energy, and not on its length. The second set of values has scattering in proportion to the density of states, which in doped crystals missed measurements by more, nearly always falling short, and sometimes had the wrong sign.", "The highest power factor is sought among the dopings of 10¹⁷ to 10²¹ per cm³ that give the coefficient the carriers' own sign, and leave the Fermi level within 0.5 eV of the gap.", "Doping only moves the Fermi level in the static crystal's bands, which is crude at 10²¹ per cm³. Phonon drag and polarons are left out, and whether the crystal can be so doped or so heated isn't calculated.", "The remaining notes are on the crystal's structure and ground state.", "The gap in r²SCAN is typically 20 to 30% too narrow, by our tests."], "values": {"net_doping_per_cm3": [1e+18, 1e+19, 1e+20, 1e+21], "seebeck_coefficient_microvolt_per_K": {"300 K": [550, 353, 167, 54], "600 K": [643, 445, 252, 96], "900 K": [698, 500, 305, 129]}, "seebeck_coefficient_with_scattering_by_density_of_states_microvolt_per_K": {"300 K": [502, 305, 124, 20], "600 K": [588, 390, 198, 44], "900 K": [638, 440, 245, 70]}, "seebeck_coefficient_by_axis_microvolt_per_K": {"best conducting": {"300 K": [555, 358, 173, 50], "600 K": [647, 450, 256, 97], "900 K": [703, 505, 309, 133]}, "second": {"300 K": [554, 357, 172, 52], "600 K": [648, 450, 257, 95], "900 K": [700, 502, 306, 127]}, "third": {"300 K": [538, 340, 149, 67], "600 K": [626, 428, 236, 97], "900 K": [686, 488, 294, 125]}}, "conductivity_over_relaxation_time_1e18_per_ohm_m_s": {"300 K": [0.016, 0.16, 1.5, 12], "600 K": [0.014, 0.14, 1.3, 11], "900 K": [0.012, 0.12, 1.1, 9.6]}, "conductivity_over_relaxation_time_by_axis_1e18_per_ohm_m_s": {"best conducting": {"300 K": [0.018, 0.18, 1.8, 14], "600 K": [0.016, 0.16, 1.6, 13], "900 K": [0.014, 0.14, 1.4, 12]}, "second": {"300 K": [0.017, 0.17, 1.7, 14], "600 K": [0.015, 0.15, 1.5, 13], "900 K": [0.013, 0.13, 1.3, 11]}, "third": {"300 K": [0.012, 0.12, 1.1, 6.8], "600 K": [0.0093, 0.092, 0.87, 6.4], "900 K": [0.0075, 0.074, 0.72, 5.7]}}, "fermi_level_below_the_valence_band_top_eV": {"300 K": [-0.1, -0.04, 0.03, 0.2], "600 K": [-0.26, -0.14, -0.01, 0.18], "900 K": [-0.45, -0.27, -0.08, 0.15]}, "conductivity_mass_in_electron_masses": {"300 K": [1.8, 1.8, 1.9, 2.4], "600 K": [2.1, 2.1, 2.1, 2.6], "900 K": [2.4, 2.4, 2.5, 2.9]}, "seebeck_mass_in_electron_masses": {"300 K": [1.6, 1.6, 1.5, 1.8], "600 K": [1.6, 1.6, 1.6, 1.7], "900 K": [1.6, 1.6, 1.6, 1.7]}, "highest_power_factor_over_relaxation_time_1e10_W_per_m_K2_s": {"300 K": 4.3, "600 K": 11, "900 K": 17}, "doping_at_that_power_factor_per_cm3": {"300 K": 1e+20, "600 K": 5e+20, "900 K": 6e+20}, "seebeck_coefficient_at_that_power_factor_microvolt_per_K": {"300 K": 150, "600 K": 140, "900 K": 161}, "gap_of_these_bands_eV": 2.61}, "structure": {"cell": {"a": 4.732, "b": 5.679, "c": 13.373, "alpha": 78.88, "beta": 89.95, "gamma": 89.94}, "sites": [["Ti", "2i", 0, 0.3982, 0.8014], ["Sn", "1a", 0, 0, 0], ["Sn", "1e", 0.5, 0.5, 0], ["Sn", "2i", 0, 0.7963, 0.6016], ["Sn", "2i", 0.4977, 0.3003, 0.6025], ["Sn", "2i", 0.4998, 0.1015, 0.1995], ["O", "2i", 0.1895, 0.3236, 0.9343], ["O", "2i", 0.1914, 0.5253, 0.3325], ["O", "2i", 0.1911, 0.7026, 0.7435], ["O", "2i", 0.1907, 0.9063, 0.142], ["O", "2i", 0.1909, 0.1184, 0.5399], ["O", "2i", 0.2937, 0.2161, 0.7413], ["O", "2i", 0.2939, 0.4177, 0.1385], ["O", "2i", 0.3067, 0.6175, 0.5387], ["O", "2i", 0.3121, 0.0229, 0.3395], ["O", "2i", 0.3115, 0.8219, 0.9409]], "relaxed_in": "r²SCAN", "starting_structure": "a calculated one from the Materials Project"}, "ground_state": {"method": "r²SCAN", "program": "dft", "energy_above_hull_meV_per_atom": 21, "magnetic_order": "none"}, "notes_on_the_results": {"notes": ["The bands have a gap of 2.61 eV, against a gap of 2.61 eV without spin–orbit coupling.", "The sums count the calculated bands' states within 1.2 eV of the band edges, with BoltzTraP2's limit on the Fermi function's argument (fd._FD_XMAX) set to 60. For the second set, our script finds the mean squared velocity at each energy in bins of 0.005 meV, on up to eight randomly shifted k-meshes.", "BoltzTraP2 interpolated the bands from 1,019 k-points that symmetry leaves distinct, and misses further points near the edges by about 1 meV. The crystal's lattice planes lie up to 13.1 Å apart, so each k-point near a band edge was put on a line of 16 across the zone, at right angles to those planes. As a check, the sums were repeated with lines of half as many, and with a Fourier series that is smoother from one line to the next, each time with other random shifts. That changes the given tables of Seebeck coefficients and conductivities by 2% or less, with a coefficient's size taken as at least 86 μV/K and at most 500."]}, "run_times": {"this_property": ["r²SCAN+SOC single point with band energies, 8 runs (30 atoms, 32 k-points): from 2.0 min (bands at 128 k-points) to 9.8 min (bands at 145 k-points) on 16 vCPUs, summing to 30 min.", "r²SCAN+SOC single point with band energies (30 atoms, 32 k-points, bands at 7 k-points): 2.3 min on 4 vCPUs (Intel Xeon Platinum 8488C).", "BoltzTraP2, band interpolation and Boltzmann transport, 3 runs (30 atoms, 22 bands): from 21 s (511 irreducible k-points) to 45 s (1,019 irreducible k-points) on 4 vCPUs (AMD EPYC), summing to 1.8 min.", "Together these used 8.3 vCPU-hours."]}}